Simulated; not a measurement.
{"series": "dissociative adsorption, as the crystal changes (reaction: Al(CH₃)₃(g) → Al(CH₃)₂* + CH₃*; face: (10-10); cover of the other sites: none; site: two bonded surface atoms)", "what_changes": "the crystal", "about": "These values are gathered from the members' own records, and the series may have further members that aren't given here. A pair of members is compared in the methods that have both. The methods disagree on it if two put it in opposite orders, each by more than any stated margin, and it's otherwise too close to tell if one is within that margin. Signs are counted likewise. A percentage is null where the mean size is within the margin. Agreement between methods doesn't show that they're right.", "quantities": [{"quantity": "the largest rise on the whole way from the reactants to the products, any desorption included, in eV", "methods_and_checks": ["Plane-wave PAW DFT on slabs in the DFT code, with no zero-point terms. A learned potential proposed the structures, r²SCAN+rVV10 converged them, and any other method is a single point on those. This sort of step missed our check against measurements. Against 3 measured activation energies of hydrides' and HCl's sticking on Si(001) and Ge(001), with zero-point terms added and the lowest of our mechanisms for each, r²SCAN+rVV10 was off by 0.33 eV on average (98% of their mean size), and too low in each. On the same structures the error was 0.26 eV (77%) in HSE06-D3(BJ), 0.21 eV (62%) in rev-vdW-DF2, 0.19 eV (57%) in RPBE. An apparent activation energy of sticking is only a rough measure of the saddle's energy from the gas. RPBE has no dispersion term, so can put a state that dispersion binds, as it does a large adsorbed molecule, far too high. The methods' agreement is therefore also counted without it."], "members": [{"member": "AlN, at two bonded surface atoms (bare Al and bare N)", "note": "In its lowest product a fragment is also bonded to a further atom of the surface, and other members may have missed such a form.", "r²SCAN+rVV10": 0.07, "HSE06-D3(BJ)": 0.07, "rev-vdW-DF2": 0.05, "RPBE": 0.07, "ωB97M-V": 0.02}, {"member": "GaN, at two bonded surface atoms (bare Ga and bare N)", "note": "No saddle was found.", "r²SCAN+rVV10": 0.0}, {"member": "InN, at two bonded surface atoms (bare In and bare N)", "note": "A path with no barrier was found. The rise from the adsorbed complex is unknown."}]}, {"quantity": "the adsorption energy, in eV", "methods_and_checks": ["Plane-wave PAW DFT on slabs in the DFT code, with no zero-point terms. A learned potential proposed the structures, r²SCAN+rVV10 converged them, and any other method is a single point on those. This sort of step missed our check against measurements. Against 3 measured activation energies of hydrides' and HCl's sticking on Si(001) and Ge(001), with zero-point terms added and the lowest of our mechanisms for each, r²SCAN+rVV10 was off by 0.33 eV on average (98% of their mean size), and too low in each. On the same structures the error was 0.26 eV (77%) in HSE06-D3(BJ), 0.21 eV (62%) in rev-vdW-DF2, 0.19 eV (57%) in RPBE. An apparent activation energy of sticking is only a rough measure of the saddle's energy from the gas. RPBE has no dispersion term, so can put a state that dispersion binds, as it does a large adsorbed molecule, far too high. The methods' agreement is therefore also counted without it."], "members": [{"member": "AlN, at two bonded surface atoms (bare Al and bare N)", "note": "In its lowest product a fragment is also bonded to a further atom of the surface, and other members may have missed such a form.", "r²SCAN+rVV10": -3.02, "HSE06-D3(BJ)": -3.25, "rev-vdW-DF2": -2.71, "RPBE": -1.69, "ωB97M-V": -3.06}, {"member": "InN, at two bonded surface atoms (bare In and bare N)", "r²SCAN+rVV10": -2.47, "HSE06-D3(BJ)": -2.6, "rev-vdW-DF2": -2.05, "RPBE": -0.95}], "agreement": {"margin": 0.03, "all methods but RPBE": {"on_each_member's_sign": {"agree": 2, "disagree": 0}, "on_each_pair's_order": {"agree": 1, "disagree": 0}}, "all methods": {"on_each_member's_sign": {"agree": 2, "disagree": 0}, "on_each_pair's_order": {"agree": 1, "disagree": 0}}, "HSE06-D3(BJ) against r²SCAN+rVV10": {"on_each_member's_sign": {"agree": 2, "disagree": 0}, "on_each_pair's_order": {"agree": 1, "disagree": 0}, "mean_difference": -0.18, "mean_absolute_difference_as_percent_of_the_mean_size": 6.6, "mean_absolute_difference_in_changes_between_members_as_percent_of_their_mean_size": 18.2}, "rev-vdW-DF2 against r²SCAN+rVV10": {"on_each_member's_sign": {"agree": 2, "disagree": 0}, "on_each_pair's_order": {"agree": 1, "disagree": 0}, "mean_difference": 0.365, "mean_absolute_difference_as_percent_of_the_mean_size": 13.3, "mean_absolute_difference_in_changes_between_members_as_percent_of_their_mean_size": 20.0}, "RPBE against r²SCAN+rVV10": {"on_each_member's_sign": {"agree": 2, "disagree": 0}, "on_each_pair's_order": {"agree": 1, "disagree": 0}, "mean_difference": 1.43, "mean_absolute_difference_as_percent_of_the_mean_size": 51.9, "mean_absolute_difference_in_changes_between_members_as_percent_of_their_mean_size": 34.5}}}, {"quantity": "the reaction energy, in eV", "methods_and_checks": ["Plane-wave PAW DFT on slabs in the DFT code, with no zero-point terms. A learned potential proposed the structures, r²SCAN+rVV10 converged them, and any other method is a single point on those. This sort of step missed our check against measurements. Against 3 measured activation energies of hydrides' and HCl's sticking on Si(001) and Ge(001), with zero-point terms added and the lowest of our mechanisms for each, r²SCAN+rVV10 was off by 0.33 eV on average (98% of their mean size), and too low in each. On the same structures the error was 0.26 eV (77%) in HSE06-D3(BJ), 0.21 eV (62%) in rev-vdW-DF2, 0.19 eV (57%) in RPBE. An apparent activation energy of sticking is only a rough measure of the saddle's energy from the gas. RPBE has no dispersion term, so can put a state that dispersion binds, as it does a large adsorbed molecule, far too high. The methods' agreement is therefore also counted without it."], "members": [{"member": "AlN, at two bonded surface atoms (bare Al and bare N)", "note": "In its lowest product a fragment is also bonded to a further atom of the surface, and other members may have missed such a form.", "r²SCAN+rVV10": -3.52, "HSE06-D3(BJ)": -3.78, "rev-vdW-DF2": -3.19, "RPBE": -2.14, "ωB97M-V": -3.57}, {"member": "GaN, at two bonded surface atoms (bare Ga and bare N)", "r²SCAN+rVV10": -2.9, "HSE06-D3(BJ)": -3.05, "rev-vdW-DF2": -2.61, "RPBE": -1.53, "ωB97M-V": -3.02}, {"member": "InN, at two bonded surface atoms (bare In and bare N)", "r²SCAN+rVV10": -2.93, "HSE06-D3(BJ)": -3.1, "rev-vdW-DF2": -2.6, "RPBE": -1.65}], "agreement": {"margin": 0.03, "all methods but RPBE": {"on_each_member's_sign": {"agree": 3, "disagree": 0}, "on_each_pair's_order": {"agree": 2, "disagree": 0, "too_close_to_tell": 1}}, "all methods": {"on_each_member's_sign": {"agree": 3, "disagree": 0}, "on_each_pair's_order": {"agree": 2, "disagree": 0, "too_close_to_tell": 1}}, "HSE06-D3(BJ) against r²SCAN+rVV10": {"on_each_member's_sign": {"agree": 3, "disagree": 0}, "on_each_pair's_order": {"agree": 2, "disagree": 0, "too_close_to_tell": 1}, "mean_difference": -0.193, "mean_absolute_difference_as_percent_of_the_mean_size": 6.2, "mean_absolute_difference_in_changes_between_members_as_percent_of_their_mean_size": 17.7}, "rev-vdW-DF2 against r²SCAN+rVV10": {"on_each_member's_sign": {"agree": 3, "disagree": 0}, "on_each_pair's_order": {"agree": 2, "disagree": 0, "too_close_to_tell": 1}, "mean_difference": 0.317, "mean_absolute_difference_as_percent_of_the_mean_size": 10.2, "mean_absolute_difference_in_changes_between_members_as_percent_of_their_mean_size": 6.5}, "ωB97M-V against r²SCAN+rVV10": {"on_each_member's_sign": {"agree": 2, "disagree": 0}, "on_each_pair's_order": {"agree": 1, "disagree": 0}, "mean_difference": -0.085, "mean_absolute_difference_as_percent_of_the_mean_size": 2.6, "mean_absolute_difference_in_changes_between_members_as_percent_of_their_mean_size": 11.3}, "RPBE against r²SCAN+rVV10": {"on_each_member's_sign": {"agree": 3, "disagree": 0}, "on_each_pair's_order": {"agree": 2, "disagree": 0, "too_close_to_tell": 1}, "mean_difference": 1.34, "mean_absolute_difference_as_percent_of_the_mean_size": 43.1, "mean_absolute_difference_in_changes_between_members_as_percent_of_their_mean_size": 16.1}}}]}